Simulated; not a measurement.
{"formula": "Ti3TaSe8", "space_group": "R-3m", "property": "relaxed structure and formation energy", "method": {"name": "r²SCAN+rVV10", "program": "dft", "known_error": "On layered crystals in our tests, it missed measured formation enthalpies by 0.08 eV per atom and volumes by 1.9% on average. Its competing phases and elements may have used any of our builds. Put on one zero, their energies agreed within 0.13 meV per atom in nine of ten, but about one magnetic run in fifty ended in another state."}, "notes": ["The values with spin–orbit coupling rest on a further run, with no atom moved. All the others leave it out.", "The hull is built from a list of measured and predicted phases of these elements, in the same method. Most of those were relaxed by a learned potential and then loosely by DFT, which in a few left the potential's cell as it was.", "In our tests the cohesive energies of 22 transition metals missed by 0.4 eV per atom on average, and a compound carries its elements' errors in proportion.", "The states at the Fermi level are averaged over about 0.1 eV.", "A label such as Se1 counts that element's sites, in the structure's order.", "The formation energy is relative to ω-Ti (lower in r²SCAN+rVV10 than its usual form), bcc Ta and trigonal Se.", "Our list of phases has no other structure of this formula, so none was compared."], "values": {"formation_energy_eV_per_atom": -1.205, "energy_above_hull_meV_per_atom": 8, "cohesive_energy_eV_per_atom": 4.93, "band_gap_eV": 0.0, "states_at_fermi_level_per_eV_per_atom": 0.42, "unenhanced_sommerfeld_coefficient_mJ_per_K2_per_mol_of_atoms": 0.98, "density_g_per_cm3": 5.84, "volume_Å3_per_atom": 22.67, "magnetic_order": "none", "formation_energy_with_spin_orbit_eV_per_atom": -1.206, "band_gap_with_spin_orbit_eV": 0.0, "states_at_fermi_level_with_spin_orbit_per_eV_per_atom": 0.4, "dimensions_of_bonding": 2, "is_polar": false, "nearest_neighbours_Å": {"Ti–Se": 2.55, "Ta–Se": 2.57}, "neighbours": {"Ti": "6 Se (2 at 2.55 and 4 at 2.56 Å) [TiSe₆ octahedron, angles 86 to 94°]", "Ta": "6 Se at 2.57 Å [TaSe₆ octahedron]", "Se1": "3 Ti at 2.55 Å", "Se2": "2 Ti at 2.56 Å and 1 Ta at 2.57 Å"}, "shortest_distances_of_other_pairs_Å": {"Ti–Ti": 3.53, "Ti–Ta": 3.53}, "lowest_mixture_of_other_formulas": [{"formula": "Ti2TaSe6", "space_group": "P-31m", "share_of_atoms": 0.75, "formation_energy_eV_per_atom": -1.183, "structure_is_by_analogy": true}, {"formula": "TiSe2", "space_group": "P-3m1", "share_of_atoms": 0.25, "formation_energy_eV_per_atom": -1.304, "structure_is_from": "the Materials Project"}], "energy_above_that_mixture_meV_per_atom": 8}, "structure": {"cell": {"a": 7.054, "c": 18.938}, "sites": [["Ti", "9d", 0.5, 0, 0.5], ["Ta", "3b", 0, 0, 0.5], ["Se", "6c", 0, 0, 0.2476], ["Se", "18h", 0.1657, 0.8343, 0.0843]], "relaxed_in": "r²SCAN+rVV10", "before_relaxation": {"source": "a calculated one from the Alexandria database", "space_group": "C2/m", "cell": {"a": 12.191, "b": 7.046, "c": 8.074, "beta": 120.74}, "sites": [["Ti", "2a", 0, 0, 0], ["Ti", "4e", 0.25, 0.25, 0], ["Ta", "2b", 0, 0.5, 0], ["Se", "4i", 0.2428, 0, 0.225], ["Se", "4i", 0.2544, 0, 0.7707], ["Se", "8j", 0.0065, 0.2479, 0.7707]]}}, "notes_on_the_results": {"notes": ["DFT reaches this structure both by itself and after a learned potential has taken the relaxation's first steps. No distortion of lower symmetry was looked for, except any that an order of spins or orbitals brings, so the crystal may be unstable against one.", "The crystal's relaxation began in space group C2/m with 12 atoms in the primitive cell, and ended within 0.03 Å of the higher symmetry of space group R-3m.", "Through its 6 Se, Ti shares edges with 4 Ti and 2 Ta. Through its 6 Se, Ta shares edges with 6 Ti.", "The strongest bonds, judged by their lengths, form layers, and the shortest contact between those is Se–Se at 3.78 Å.", "No lower state came from starting with parallel or opposed spins. The first, coarse run had moments, which died in the relaxation."]}, "run_times": {"relaxation_and_ground_state": ["The learned potential PET-MAD, first guess at the structure, which DFT may not use (12 atoms): 13 s on 4 vCPUs (Intel Xeon).", "r²SCAN+rVV10 single point, 2 runs (12 atoms, 36 k-points, spin-polarised): 18 to 19 s each on 4 vCPUs (AMD EPYC).", "r²SCAN+rVV10 single point, 10 runs (light settings): from 9 s (12 atoms, 5×5×5 k-mesh) to 60 s (24 atoms, 64 k-points, spin-polarised) on 16 vCPUs (AMD EPYC), summing to 3.2 min.", "r²SCAN+rVV10 relaxation, 6 runs (12 atoms): from 12 s (60 k-points, 6 steps) to 40 s (144 k-points, spin-polarised, 7 steps) on 16 vCPUs (AMD EPYC), summing to 2.5 min.", "r²SCAN+rVV10 single point with band energies (12 atoms, 180 k-points, bands at 242 k-points): 21 s on 16 vCPUs (AMD EPYC).", "r²SCAN+rVV10 single point with density of states (12 atoms, 4×4×4 k-mesh, 8×8×8 k-mesh for the density of states): 14 s on 16 vCPUs (AMD EPYC).", "r²SCAN+rVV10+SOC single point with density of states (12 atoms, 4×4×4 k-mesh, 8×8×8 k-mesh for the density of states): 44 s on 16 vCPUs (AMD EPYC).", "Together these used 1.9 vCPU-hours."]}}